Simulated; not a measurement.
{"formula": "Ag4Al7", "space_group": "C2/m", "property": "relaxed structure and formation energy", "method": {"name": "r²SCAN", "program": "dft", "known_error": "On alloys and other crystals with few anions or none in our tests, it missed measured formation enthalpies by 0.05 eV per atom and volumes by 1.5% on average. Its competing phases and elements may have used any of our builds. Put on one zero, their energies agreed within 0.13 meV per atom in nine of ten, but about one magnetic run in fifty ended in another state."}, "notes": ["A learned potential took the relaxation's first steps, and DFT finished it. No distortion of lower symmetry was looked for, except any that an order of spins or orbitals brings, so the crystal may be unstable against one.", "The hull is built from a list of measured and predicted phases of these elements, in the same method. Most of those were relaxed by a learned potential and then loosely by DFT, which in a few left the potential's cell as it was.", "In our tests the cohesive energies of 22 transition metals missed by 0.4 eV per atom on average, and a compound carries its elements' errors in proportion.", "The states at the Fermi level are averaged over about 0.1 eV.", "A label such as Ag1 counts that element's sites, in the structure's order.", "The formation energy is relative to fcc Ag and fcc Al.", "Our list of phases has no other structure of this formula, so none was compared."], "values": {"formation_energy_eV_per_atom": -0.014, "energy_above_hull_meV_per_atom": 17, "cohesive_energy_eV_per_atom": 3.34, "band_gap_eV": 0.0, "states_at_fermi_level_per_eV_per_atom": 0.3, "unenhanced_sommerfeld_coefficient_mJ_per_K2_per_mol_of_atoms": 0.71, "density_g_per_cm3": 5.74, "volume_Å3_per_atom": 16.32, "magnetic_order": "none", "dimensions_of_bonding": 3, "is_polar": false, "nearest_neighbours_Å": {"Ag–Al": 2.74, "Al–Al": 2.74}, "neighbours": {"Ag1": "5 Al (1 at 2.76, 2 at 2.78 and 2 at 2.81 Å) and 7 Ag at 2.88 to 3.00 Å [cuboctahedron]", "Ag2": "7 Al at 2.74 to 2.85 Å and 5 Ag (1 at 2.88, 2 at 2.90 and 2 at 2.98 Å) [cuboctahedron]", "Al1": "8 Al (2 at 2.77, 4 at 2.85 and 2 at 2.90 Å) and 4 Ag at 2.80 Å [cuboctahedron]", "Al2": "8 Al at 2.77 to 2.90 Å and 4 Ag (2 at 2.81 and 2 at 2.85 Å) [cuboctahedron]", "Al3": "5 Ag (1 at 2.76, 2 at 2.78 and 2 at 2.81 Å) and 7 Al at 2.82 to 2.90 Å [cuboctahedron]", "Al4": "11 Al at 2.74 to 2.90 Å and 1 Ag at 2.74 Å [cuboctahedron]"}, "lowest_mixture_of_other_formulas": [{"formula": "AgAl", "space_group": "Pmmn", "share_of_atoms": 0.727, "formation_energy_eV_per_atom": -0.043, "structure_is_from": "Alexandria"}, {"formula": "Al", "share_of_atoms": 0.273}], "energy_above_that_mixture_meV_per_atom": 17}, "structure": {"cell": {"a": 18.557, "b": 2.901, "c": 6.851, "beta": 103.31}, "sites": [["Ag", "4i", 0.2767, 0, 0.1946], ["Ag", "4i", 0.3677, 0, 0.9056], ["Al", "2a", 0, 0, 0], ["Al", "4i", 0.0902, 0, 0.7284], ["Al", "4i", 0.1817, 0, 0.4511], ["Al", "4i", 0.4552, 0, 0.6334]], "relaxed_in": "r²SCAN", "before_relaxation": {"source": "a calculated one from the Alexandria database", "space_group": "C2/m", "cell": {"a": 18.747, "b": 2.905, "c": 7.006, "beta": 103.81}, "sites": [["Ag", "4i", 0.2769, 0, 0.1952], ["Ag", "4i", 0.368, 0, 0.9047], ["Al", "2a", 0, 0, 0], ["Al", "4i", 0.091, 0, 0.7312], ["Al", "4i", 0.1815, 0, 0.4523], ["Al", "4i", 0.4546, 0, 0.6326]]}}, "notes_on_the_results": {"notes": ["The relaxed crystal is itself among the listed phases, one from Alexandria.", "No lower state came from starting with parallel spins."]}, "run_times": {"relaxation_and_ground_state": ["The learned potential PET-MAD, first guess at the structure, which DFT may not use (11 atoms): 14 s on 4 vCPUs (AMD EPYC).", "r²SCAN single point, 2 runs (11 atoms): 9 s (192 k-points, light settings) and 12 s (60 k-points, spin-polarised) on 4 vCPUs (AMD EPYC).", "r²SCAN single point, 3 runs (11 atoms): from 6 s (192 k-points, spin-polarised, light settings) to 11 s (640 k-points) on 16 vCPUs (AMD EPYC), summing to 24 s.", "r²SCAN relaxation, 2 runs (11 atoms): 11 s (225 k-points, 5 steps) and 22 s (640 k-points, 6 steps) on 16 vCPUs (AMD EPYC).", "r²SCAN single point with band energies (11 atoms, 320 k-points, bands at 333 k-points): 8 s on 16 vCPUs (AMD EPYC).", "Together these used 20 vCPU-minutes."]}}